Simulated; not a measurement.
{"formula": "RaCr2(P2O7)2", "space_group": "P-1", "property": "magnetocrystalline anisotropy and orbital moments", "method": {"name": "r²SCAN with spin–orbit coupling, in the projected form, by second variation", "program": "dft", "known_error": "On insulators with first-row d³ or high-spin d⁵ ions in our tests, it missed the measured anisotropy by up to 0.35 meV per magnetic atom. On eight of those in the DFT code, second variation missed by up to 0.13 meV, which was half of that crystal's measured value, and gave the wrong sign for one with a tiny anisotropy. r²SCAN has no unique form for spins that can tilt. On 60 random magnets with small cells, in the DFT code but with older PAW data and coarser k-meshes, the spin–orbit part in its multicollinear form, which we trust less, differed from the projected form's by a median of 21%, and had the other sign for 6. In the projected form, second variation came within 10% of self-consistent runs for 56 of the 58 of those that had both."}, "notes": ["These values belong to the calculated collinear order, which may well not be the real one, and another order would have others.", "Spin–orbit coupling is added to the collinear state by second variation. In r²SCAN the spin moments within atomic spheres are Cr ±2.40 μB. This calculation leaves out the U, so its moments and gap differ from the ground state's. Without spin–orbit coupling, and on a rough k-mesh, the gap is about 3.3 eV.", "With so heavy an element, second variation can be a third off a self-consistent result.", "The anisotropy is for 0 K, and includes the dipolar energy. We haven't tested the orbital moments against measurements.", "The remaining notes are on the crystal's structure and ground state.", "Nearly all the compounds of Ra from which the hull is built are copies of like elements' compounds, so a missing competing phase is likelier than usual.", "In our tests on oxides, the gap in r²SCAN with a U missed measured ones by 0.5 eV on average, and was about as often too wide as too narrow.", "r²SCAN+U can choose the wrong magnetic order, or give one to a crystal that really has none."], "caution": "Some of these results are doubtful; see the notes after them.", "structure": {"cell": {"a": 6.19, "b": 6.234, "c": 7.88, "alpha": 96.83, "beta": 101.27, "gamma": 105.3}, "sites": [["Ra", "1a", 0, 0, 0], ["Cr", "2i", 0.376, 0.6889, 0.2287], ["P", "2i", 0.1814, 0.4636, 0.8051], ["P", "2i", 0.4873, 0.2459, 0.336], ["O", "2i", 0.0675, 0.6764, 0.268], ["O", "2i", 0.2198, 0.6356, 0.9709], ["O", "2i", 0.2544, 0.6077, 0.6591], ["O", "2i", 0.324, 0.3649, 0.2404], ["O", "2i", 0.3269, 0.302, 0.8319], ["O", "2i", 0.4346, 0.0167, 0.2195], ["O", "2i", 0.4727, 0.2359, 0.5222]], "relaxed_in": "r²SCAN+U (U = 1 eV on Cr)", "starting_structure": "a guess, made by putting other elements into another crystal's structure, with its cell estimated from like compounds, by learned potentials and a fit to DFT's volumes"}, "values": {"anisotropy_constant_MJ_per_m3": 0.014, "anisotropy_energy_meV_per_magnetic_atom": 0.013, "easy_axis": "[0.90 1 −0.02]", "hard_axis": "[0.67 −0.03 1]", "direction_is_clear_of_the_known_error": false, "orbital_moments_μB": {"spins along [0.90 1 −0.02]": {"Cr": -0.027}, "spins along [−0.91 1 0.51]": {"Cr": -0.026}}}, "ground_state": {"method": "r²SCAN+U", "program": "dft", "energy_above_hull_meV_per_atom": 0, "magnetic_order": "antiferromagnetic"}, "notes_on_the_results": {"notes": ["In the calculated order, spins are opposed in all of the Cr–Cr pairs at 4.79 Å and in all at 5.08 Å. The real crystal's pattern can be another.", "The easiest direction comes out as [0.90 1 −0.02]. Spins along [−0.91 1 0.51] cost 0.0128 meV per magnetic atom more, and along [0.67 −0.03 1], the hardest, 0.0228. The barrier between the first two is K = 0.0145 MJ/m³, to within about 0.0026 from the k-points and their smearing. K is less than semilocal functionals usually miss by in an insulator, so which direction is easier isn't settled.", "In meV per magnetic atom, the energy along [−0.91 1 0.51] less that along [0.90 1 −0.02] is made of +0.0111 from spin–orbit coupling in second variation and +0.0017 from the dipolar fields between the atoms (without a sample's shape). Half the change in each element's spin–orbit energy is Ra −0.0010, Cr +0.0106, P +0.0005, O +0.0011. That splits what two elements cause together equally between them, and would add up to the first part if second order were exact.", "Orbital moments are means over a site's atoms, projected on orthogonalised (Löwdin) atomic orbitals, in second variation, and positive where parallel to the atom's spin.", "The dipolar part is summed over the spin density of the run without spin–orbit coupling. It leaves out each atom's field on itself, taking an atom to be all the points that lie nearest to it. With touching spheres as the atoms, it would be +0.0020 meV per magnetic atom, in place of +0.0017.", "In its projected form, r²SCAN sees the spin density only along the direction that is being tested, so a tilt of the spins away from that direction has no exchange field.", "The finest k-mesh has 360 points, with a smearing of 0.05 eV. The directions are compared by their free energies at that smearing. The PAW data and the cutoff, of 594 eV, are the defaults of the DFT code."]}, "run_times": {"this_property": ["r²SCAN single point (21 atoms, 45 k-points, spin-polarised): 75 s on 4 vCPUs (Intel Xeon).", "NumPy and SciPy, dipolar sum over the spin density: 26 s on 4 vCPUs (Intel Xeon).", "r²SCAN single point with force-theorem magnetic anisotropy, continued from the converged state (21 atoms, 45 k-points, 360-point k-mesh for the non-self-consistent bands, spin-polarised): 12 min on 4 vCPUs (Intel Xeon).", "Together these used 57 vCPU-minutes."]}}